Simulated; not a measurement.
{"film": "amorphous In–Ga–Zn oxide (In:Ga:Zn = 5:1:6)", "defect": "one added H", "method": "Plane-wave PAW DFT in VASP 6.6.1, with the potentials In_d, Ga_d_GW, Zn, O and H, at 450 eV, in a periodic amorphous cell of about 72 metal atoms, made self-consistent at the one k-point (¼, ¼, ¼). Each run begins with a rough one in PBEsol, which in a charged cell gives a BRMIX warning, as it starts from neutral atoms. Every run is a single point at a structure that r²SCAN relaxed in our DFT code, in a cell that a learned potential had quenched. A defect's structure is a minimum from a search about one site. It needn't be the lowest there, nor its charge the stable one. The cell has one defect for about 100 O, and a uniform background cancels any charge. Its O are matched to the perfect film's by the least movement, which also names any vacant site, and a distance from the defect is from the nearest of that site and its H. r²SCAN and LAK are meta-GGAs, and HSE06 is a screened hybrid. A quadrupole coupling, as NMR sees it, is C_Q = eQV_zz/h, where V_zz is the largest principal value in size of the electric field gradient at the nucleus, with the atoms at rest and no spin. η is that tensor's asymmetry, from 0 to 1, and near 1 the sign of C_Q means little. Q is 2.85783 for ²H, −25.58 for ¹⁷O, 772 for ¹¹⁵In, 107 for ⁷¹Ga and 122 for ⁶⁷Zn, in mb (Pyykkö, Mol. Phys. 116, 1328, 2018), the last good to 8%. The cores are frozen, so their polarisation is left out. The atoms described are any H, any hydroxyl's O, the nearest metal to any H on metal and, where electrons are trapped, the nearby metal or pair of metals whose spheres gain most s electrons in r²SCAN. Beside an H, those must also match the metals that hold the electrons in our DFT code. If that leaves no O or no metal, the most changed one is added, which is that within 4 Å whose 1s level the defect moves most, up or down. In, Ga and Zn count as bonded to O within 2.65, 2.35 and 2.5 Å, and to H within 2.45, 2.2 and 2.25, and H to O within 1.3.", "film's_making": "The film is modelled by 7 cubic, periodic and stoichiometric cells of 162 atoms, with no surface and no hydrogen of their own. A learned potential cooled each from a melt, at 10 K/ps from 1,900 to 700 K, at no pressure. 1 more of this film's cells was dropped for beginning to crystallise. r²SCAN relaxed the cells to zero pressure, though a cube keeps a shear stress of about 1 GPa, and aged them: it put a vacancy (neutral, and +2) or a proton at each O, or a hydride beside each metal atom, relaxed, undid that and relaxed again, and kept any form that was over 0.04 eV lower with no O–O or metal–metal bond. A wider search can still find lower ones. A sputtered or ALD film isn't made so, and its structure may differ.", "known_errors": "Against PySCF's r²SCAN with all electrons in 11 small molecules, the gradients at In, Ga and Zn were on average 10 to 12% too small with the usual potentials, and 2 to 4% with semicore ones, which free the next s and p shells. With either they were about 4% too small at O, and 3% too large at H. In four cells of amorphous InGaZnO₄, semicore potentials raised In's by 10%, Ga's by 9% and Zn's by 4%. No value here is corrected for that. In five defects' cells with the usual potentials, a cutoff of 600 eV or four k-points moved an element's in r²SCAN by under 1% on average. No larger cell was tried, and no second code has repeated a film.", "lab_check": "Against seven measured couplings of Zn, Ga and O in crystalline oxides and hydroxides, r²SCAN's median miss was 20%, which misses our bar of 15%, LAK's 20% and HSE06's 18%. r²SCAN's were 20 to 26% too small at three Ga, 43% at the one Zn, and up to 17% too large at three O. With semicore potentials, which we tried afterwards, its median miss was 18%. We found none at In or H, or in a film.", "series": "Quadrupole couplings: added H atoms in amorphous In–Ga–Zn oxide (In:Ga:Zn = 5:1:6)", "cell": {"name": "cell 1, site 149", "atoms_with_no_defect": "In30 Ga6 Zn36 O90", "side_Å": 12.66, "film's_density_g/cm³": 6.14}, "charge": "−1", "hydrogen_is": "a hydroxyl", "atoms_within_4_Å_of_the_defect_or_described_below,_by_their_numbers_in_this_cell,_xyz_in_Å": "H 162: 0.00 0.00 0.00; O 90: 0.18 -0.63 0.73; O 148: -0.82 0.92 -1.09; In 25: -1.34 -0.04 2.09; In 10: 0.57 -0.48 -2.45; Zn 63: 2.16 -1.31 0.67; Zn 39: -0.57 2.63 0.10; O 83: 1.68 -1.90 -1.23; O 136: -1.21 -1.53 -2.08; In 11: -2.65 -0.54 -0.93; In 2: 2.08 1.97 -0.89; Zn 44: 0.05 -2.95 -1.18; O 115: -1.86 2.09 1.65; O 149: 0.43 0.74 3.16; O 85: -2.94 -1.07 1.11; In 26: 2.10 1.65 2.18; Zn 40: 1.09 -1.22 3.13; O 79: 2.09 0.90 -2.77; O 82: 2.82 -0.32 2.34; O 129: -0.76 -2.00 3.02; O 104: -1.01 -3.58 0.19; O 94: 1.64 -2.87 1.81; In 27: -1.59 2.09 -2.71; O 93: 0.80 3.45 -1.69; O 99: -2.21 3.17 -1.02", "about_this_form": ["In r²SCAN this form's highest filled level lies over the conduction edge or within 0.3 eV of it, so in a larger cell the band may take its electrons.", "Its H is bonded as at charge +1, and metals nearby trap the two further electrons. Except in Ga-rich films with no In, such forms nearly always lie over their site's form at +1 in HSE06, even with the Fermi level at the conduction edge.", "The film doesn't go back once this defect is undone, so its changes include a lasting rearrangement."], "nuclei": [{"nucleus": "²H of atom 162", "is": "a hydroxyl's H", "neighbours_(and_how_many_O_each_metal_has)": "nearest O at 0.978 and 1.64 Å; its O has Zn at 2.09 Å (5 O), In at 2.13 Å (6 O)", "C_Q_MHz": {"r²SCAN": 0.241, "LAK": 0.238, "HSE06": 0.242}, "η": {"r²SCAN": 0.1, "LAK": 0.1, "HSE06": 0.1}}, {"nucleus": "¹⁷O of atom 90", "is": "a hydroxyl's O", "neighbours_(and_how_many_O_each_metal_has)": "Zn at 2.09 Å (5 O), In at 2.13 Å (6 O); H at 0.978 Å", "from_the_defect_Å": 0.98, "in_the_perfect_film": "Zn at 1.95 Å (5 O), In at 2.05 Å (4 O), In at 2.07 Å (5 O)", "moved_from_there_Å": 2.49, "in_the_perfect_film_in_r²SCAN": {"C_Q_MHz": 3.85, "η": 0.48}, "C_Q_MHz": {"r²SCAN": 6.07, "LAK": 5.96, "HSE06": 6.22}, "η": {"r²SCAN": 0.58, "LAK": 0.71, "HSE06": 0.55}}, {"nucleus": "¹¹⁵In of atom 2", "is": "a metal with a share of the trapped electrons", "neighbours": "O at 2.10, 2.12 and 2.15 Å; nearest metal Zn at 2.91 Å", "from_the_defect_Å": 3.0, "in_the_perfect_film": "O at 2.03, 2.04, 2.05 and 2.08 Å; nearest metal Zn at 3.14 Å", "moved_from_there_Å": 0.46, "s_electrons_gained_in_r²SCAN": 0.12, "in_the_perfect_film_in_r²SCAN": {"C_Q_MHz": 293, "η": 0.74}, "C_Q_MHz": {"r²SCAN": 307, "LAK": 311, "HSE06": 324}, "η": {"r²SCAN": 0.28, "LAK": 0.38, "HSE06": 0.33}}, {"nucleus": "¹¹⁵In of atom 26", "is": "a metal with a share of the trapped electrons", "neighbours": "O at 2.11, 2.14, 2.22 and 2.28 Å; nearest metal In at 3.09 Å", "from_the_defect_Å": 3.44, "in_the_perfect_film": "O at 2.07, 2.11, 2.15, 2.19 and 2.20 Å; nearest metal Zn at 3.01 Å", "moved_from_there_Å": 0.13, "s_electrons_gained_in_r²SCAN": 0.06, "in_the_perfect_film_in_r²SCAN": {"C_Q_MHz": 179, "η": 0.46}, "C_Q_MHz": {"r²SCAN": 165, "LAK": 163, "HSE06": 175}, "η": {"r²SCAN": 0.97, "LAK": 0.94, "HSE06": 0.97}}], "other_atoms_within_4_Å": {"columns": "the atom (and its neighbours), its distance from the defect in Å, C_Q in MHz in the perfect film in r²SCAN, the same here in r²SCAN, LAK and HSE06, and η here in r²SCAN", "rows": ["O 148 (In3Zn) 1.64 -2.10 -1.45 -1.43 -1.48 0.69", "In 25 (6 O, was 5 O) 2.49 211 153 152 159 0.80", "In 10 (6 O) 2.56 185 272 271 287 0.84", "Zn 63 (5 O, was 4 O) 2.61 26.9 18.7 19.1 18.6 0.34", "Zn 39 (5 O) 2.70 -20.3 -14.0 -14.4 -14.4 0.80", "O 83 (In2Zn2, was InZn2) 2.82 3.98 -2.56 2.49 -2.78 0.97", "O 136 (In2Zn2, was In3Zn) 2.85 2.82 -3.03 -2.85 -3.22 0.47", "In 11 (5 O, was 6 O) 2.86 313 235 233 248 0.73", "Zn 44 (4 O) 3.18 36.7 -27.3 -27.6 -28.5 0.96", "O 115 (InZn3) 3.24 2.10 -1.84 -1.75 -1.96 1.00", "O 149 (In2Zn2) 3.27 2.38 -3.03 -2.89 -3.04 0.47", "O 85 (In2Zn2) 3.32 4.19 2.66 2.50 2.80 0.93", "Zn 40 (5 O) 3.53 14.0 15.3 15.7 15.5 0.10", "O 79 (In2Zn, was In2Zn2) 3.58 -2.33 3.30 -3.09 3.50 0.95", "O 82 (InZn3) 3.68 3.22 3.21 3.03 3.29 0.95", "O 129 (In3Zn) 3.70 2.13 2.35 2.19 2.52 0.32", "O 104 (In2Zn) 3.73 3.20 3.40 3.03 3.61 0.34", "O 94 (In2Zn2) 3.77 2.94 3.14 2.89 3.33 0.71", "In 27 (5 O) 3.77 322 264 263 277 0.66", "O 93 (InZn3, was InZn2) 3.92 -2.35 -2.85 -2.56 -2.93 0.60", "O 99 (InZn3) 4.00 2.38 -2.50 -2.37 -2.62 0.45"]}, "run_times": ["r²SCAN ground state, with core levels and field gradients, in VASP, 2 runs (162 to 163 atoms): 756 to 770 s each on 16 vCPUs (AMD EPYC).", "LAK ground state, with core levels and field gradients, in VASP (163 atoms): 715 s on 16 vCPUs (Intel Xeon).", "HSE06 ground state, with core levels and field gradients, in VASP (163 atoms): 3,019 s on 16 vCPUs (Intel Xeon)."]}